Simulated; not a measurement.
{"formula": "Ta4CoZn", "space_group": "P4/mcc", "property": "orbital make-up of the electronic states", "method": {"name": "r²SCAN, with Löwdin's projections of the states", "program": "our DFT code", "known_error": "In our tests on 61 crystals, our DFT code and VASP agreed within 0.05 eV on a centre and 1 point on a share nine times in ten, but another choice of orbitals often changes a share by 10 to 60% of itself, and typically moves a centre by 0.1 eV, or by 0.3 for an early metal's d and 0.7 for a metal's p."}, "notes": ["Our DFT code projects the states on free atoms' orbitals, made orthogonal by Löwdin's method, and our own script averages over energy, so counts and shares are approximate.", "A shell's centre is the mean energy of the middle 80% of its filled states, over all its element's atoms, and its marks are the means around their 10% and 90% points. Its count includes its share of the bonds, so a formally empty shell has one too.", "In our tests against measurement (in arXiv:1505.05245 and arXiv:2007.11150), r²SCAN put the d states of Zn and Cd 1.6 to 3.2 eV too high.", "Energies are from the Fermi level, and states are counted down to −12 eV, or −17 for Ta 5d and Zn 3d. A shell may have gaps between its marks, so its centre is a mean and needn't be a level. Weight in a distant band can pull a mark far out, and the centre too.", "Densities of states are of both spins, and are converged to about 5%, except beside narrow peaks and in dips. Those at the Fermi level are averaged over about 0.1 eV, so beside a steep edge they take in its tail.", "The rest of the states lies in shells that aren't named, such as most elements' outer s, or in no orbital, as between the atoms. Most metals' empty p shells aren't projected on, so their neighbours' counts and shares take in part of that weight.", "These states are calculated without spin–orbit coupling, which would split Ta 5d.", "The remaining notes are on the crystal's structure and ground state.", "r²SCAN puts the magnetic metals Cr, Fe and Co too low in energy beside many of their compounds, so one that has been made can seem unstable, most of all where that element is among its competing phases."], "structure": {"cell": {"a": 6.211, "c": 4.977}, "sites": [["Ta", "8m", 0.1465, 0.3313, 0], ["Co", "2a", 0, 0, 0.25], ["Zn", "2c", 0.5, 0.5, 0.25]], "relaxed_in": "r²SCAN", "starting_structure": "a calculated one from the Alexandria database"}, "values": {"filled_shells": {"Ta 5d": {"electrons_per_atom": 4.1, "centre_eV": -2.01, "lower_mark_eV": -4.5, "upper_mark_eV": -0.4}, "Co 3d": {"electrons_per_atom": 7.8, "centre_eV": -2.34, "lower_mark_eV": -3.8, "upper_mark_eV": -0.8}, "Zn 3d": {"electrons_per_atom": 9.9, "centre_eV": -7.36, "lower_mark_eV": -7.8, "upper_mark_eV": -6.9}}, "states_at_the_fermi_level_per_eV_per_atom": 0.81, "mean_states_per_eV_per_atom_in_ranges_from_the_fermi_level": {"−1.5 to 0 eV": 1.13, "−0.3 to 0 eV": 0.91, "0 to 0.3 eV": 0.74, "0 to 1.5 eV": 0.68}, "shares_at_the_fermi_level_percent": {"Ta 5d": 68, "Co 3d": 14, "Zn 3d": 1, "the rest": 17}, "states_at_the_fermi_level_per_eV_per_atom_of_its_element": {"Ta 5d": 0.83, "Co 3d": 0.68, "Zn 3d": 0.031}}, "ground_state": {"method": "r²SCAN", "program": "our DFT code", "energy_above_hull_meV_per_atom": 37, "magnetic_order": "none"}, "notes_on_the_results": {"notes": ["Within 1.5 eV of the Fermi level the density of states, per eV and atom and averaged over about 0.1 eV, is highest (1.41) at the lower end of that range. Within 1.5 eV of the Fermi level it is lowest (0.51) at +1.00 eV."]}, "run_times": {"this_property": ["Our DFT code, r²SCAN single point with density of states (12 atoms, 252 k-points, 1,573-point k-mesh for the density of states): 22 s on 16 vCPUs (AMD EPYC)."]}}